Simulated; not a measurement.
{"step": "Ru(C2H5)Cp(CO)2* → Ru(C2H4)Cp(CO)2* + H*", "covered_by": "H*, 16 in the cell, or 10.1 a nm²", "abbreviations": {"Cp": "cyclopentadienyl, C5H5"}, "face": "Ru(0001)", "about": "Part of a network of reactions for the thermal atomic layer deposition of Ru on itself. The slab was cut from the crystal at rev-vdW-DF2's lattice (a = 2.711, c = 4.276 Å), and is 6.4 Å thick, with its lowest 50% of atoms held. In rev-vdW-DF2's tests of this slab with Cl, CO and an adatom, a finer k-mesh than the energies' moved an energy of adsorption by up to 0.01 eV (0.5%), a wider cell (where the site was the same) by 0.01 eV (0.6%), and more held layers by 0.07 eV (3.3%), where the percentages are of those energies' mean size.", "method": "Plane-wave PAW DFT in our DFT code. rev-vdW-DF2 made the structures and vibrations, from starts that learned potentials proposed, and r²SCAN+rVV10, optB88-vdW and RPBE are single points on those structures. optB88-vdW is close kin to rev-vdW-DF2, so their agreement shows little. RPBE has no dispersion, so it binds large fragments too weakly, to the slab and to each other. A star marks what is adsorbed. Energies are electronic, with no zero-point energy unless they say so. PET-MAD ran with D3 dispersion. The slab is Ru100, with its lowest 50 atoms held, in a cell of 1.59 nm² by 25 Å, with a dipole correction. Its k-mesh is 2×2 shifted for structures and 3×3 shifted for energies, which are extrapolated from a Gaussian smearing of 0.2 eV. Each energy had a search for lower electronic states. rev-vdW-DF2's also tested for a magnet, and the other methods have spin only where it found one. In a bond or a structure the slab's atoms are marked (s) and the layer's (l), and z is from the slab's highest atom under the layer alone. Atoms count as bonded within 1.22 times the sum of their covalent radii plus 0.1 Å, and hollows of different stacking aren't told apart. Wavenumbers are with the slab held still, so by the reduced mass the stretch of a bond to one of its atoms is too low, by up to about half where that atom is much the lighter. The layer is held still too, so the stretch of a heavy atom's bond to one of its light atoms can be several times too low. The layer's copies are spectators, and whatever the equation names is added to them. Every structure has that same count, which stay whole on the slab but are arranged anew, and its energy is taken against the layer alone, as its own search arranged it, which needn't be the lowest way. What is added can squeeze the spectators into the rest of a small cell, which can cost more than on a wide face at this coverage. Only a metal atom that is added, bare or in a complex, may bond to spectators, and not if one of its ligands is their like. Any other bond to one counts as another species, and so as another step. Whether such a layer would form, or last at a process's temperature, isn't tested here. Each reactant and product is at its lowest found, in a cell of its own with the whole layer. But Ru(C2H5)Cp(CO)2* was sought by landing the free molecule, so a lower form may lie behind a barrier. A path may pass through such a form, and the values still count from the given one.", "the_layer_alone_in_rev-vdW-DF2": {"copies_by_their_bonds": {"H to 3 Ru": 16}}, "search": "The learned potential PET-MAD began 18 scans and 40 guesses with the bonds half made, tried tops in 64 further arrangements of the spectators, and refined the lowest. DFT tried 3 of its lowest paths, and a lower one may exist. Moves between sites, of the spectators too, are taken to be faster than the step.", "known_errors": ["Against 15 barriers of small molecules on Ru, Rh, Ir and NiAl, derived from measurements (three are those of functionals that match molecular beams, one of them RPBE), the mean absolute error was 0.41 eV (46% of the mean size) in rev-vdW-DF2, 0.50 (55%) in r²SCAN+rVV10, 0.35 (39%) in optB88-vdW and 0.16 (18%) in RPBE. On average rev-vdW-DF2 put the 7 from the gas 0.56 eV (77%) too low, the 5 splittings on the surface 0.29 eV (31%) too low and the 3 recombinations 0.28 eV (22%) too high. In rev-vdW-DF2, 29 differences between them of over 0.2 eV (0.87 on average) were 58% off, and 86% had the right sign. So rev-vdW-DF2 missed our pass mark (0.2 eV and 25%, with differences under 50% off and 85% right in sign). RPBE met it. Trends between faces are barely tested. No measured case had a halogen, a precursor or a large ligand, or was on Mo or a silicide.", "In all 26 whole reactions that were checked against tabulated enthalpies (of metal halides, carbonyls and RuO₄), all four methods put the way from the gaseous precursor to the film too far uphill, by a mean 1.6 to 1.9 eV a molecule (47% to 57% of the mean size). Their spread doesn't show this error, and how it's shared among the steps is unknown.", "That check is of clean faces. Among spectators only two values were checked, water's binding among O on Ru and CO's barrier to burning among O on Rh (with 0.44 of a layer, against the measured 0.5), and the mean absolute error was 0.18 eV (20% of the mean size) in rev-vdW-DF2, 0.33 (37%) in r²SCAN+rVV10, 0.18 (21%) in optB88-vdW and 0.27 (30%) in RPBE. These are too few for a pass.", "A lower arrangement may exist. A fragment that is no step's reactant has seldom had such a start.", "Of 161 random states and tops on covered faces, a search twice as long from another seed found one lower by over 0.1 eV for 29 (18%), by 1.12 eV at most, and only a higher one for 25. It found one for 1 of the 2 that had none.", "In 14 random cases with no spin in the narrower cells, VASP's r²SCAN+rVV10 gave the saddles' heights over their two ends within 0.008 eV of this program's on average (1.0% of their mean size), and 0.04 eV at worst."], "outcome": "The top is a saddle that was converged on DFT's forces, with a negative curvature along its mode. DFT relaxations from its two sides gave the structures before and after it. Those could stop at 0.05 eV/Å, so either may be a shelf and no true minimum.", "top_above_the_reactants_eV": {"covered": {"rev-vdW-DF2": 0.79, "r²SCAN+rVV10": 0.78, "optB88-vdW": 0.92, "RPBE": 1.14, "range": "0.36 eV, 40% of their mean size (0.14 eV without RPBE)"}, "clean": {"rev-vdW-DF2": 0.7, "r²SCAN+rVV10": 0.72, "optB88-vdW": 0.76, "RPBE": 0.98}}, "top_above_the_free_molecule_eV": {"covered": {"rev-vdW-DF2": -1.67, "r²SCAN+rVV10": -2.14, "optB88-vdW": -1.46, "RPBE": 1.18, "range": "3.32 eV, 206% of their mean size (0.68 eV without RPBE)", "signs": "differ, but only by RPBE's"}, "clean": {"rev-vdW-DF2": -2.11, "r²SCAN+rVV10": -2.6, "optB88-vdW": -1.88, "RPBE": 0.64}}, "rise_of_the_top_from_the_clean_face_eV": {"rev-vdW-DF2": 0.44, "r²SCAN+rVV10": 0.46, "optB88-vdW": 0.42, "RPBE": 0.53, "range": "0.11 eV, 24% of their mean size (0.04 eV without RPBE)", "signs": "agree"}, "entrance": "PET-MAD pressed the molecule through the layer onto the slab and lifted it off in several ways, and DFT relaxed only the highest point of the lowest one or two, with the height of its centre held and springs that keep its bonds from stretching far, which can raise it. A point whose layer then moved by over 0.8 Å is passed over, so the easiest way in may be lower. It lay 3.1 Å from the slab, and at -0.30 eV against the free molecule in rev-vdW-DF2. So no clear barrier over the gas was seen, but the potential may hide one further in.", "rates": {"about": "By transition-state theory, at kT/h over the highest in free energy of the top and the two sides, with no tunnelling, diffusion or count of equivalent paths. Where two fragments meet, a constant is per site, and is to be multiplied by both coverages. The adsorbate's atoms vibrate harmonically on a rigid slab, with imaginary modes and those under 50 cm⁻¹ raised to that, which understates the entropy of what is loosely bound. They leave out the layer's own vibrations and the entropy of its arrangements. The products apart have no energy here, so no rise to them is counted.", "°C": [200, 300, 400], "forward": {"rev-vdW-DF2_zero_point_change_to_the_top_eV": -0.17, "rev-vdW-DF2_prefactor_over_the_top_at_300_°C_per_s": "9.4e+11", "log10_rate_constant_per_s": {"rev-vdW-DF2": [5.3, 6.5, 7.3], "r²SCAN+rVV10": [5.4, 6.6, 7.4], "optB88-vdW": [3.9, 5.4, 6.4], "RPBE": [1.5, 3.4, 4.7], "range": [3.9, 3.2, 2.7], "range_without_RPBE": [1.5, 1.2, 1.0]}}, "from_the_gas": {"about": "Of an ideal gas that is trapped at every collision, and then either leaves or takes this step, on 15 sites a nm². It assumes a free way to where the path begins, which may be a ready hole in the layer, so the real chance may be orders of magnitude lower.", "collisions_per_site_and_s_at_10_Pa": [5100.0, 4600.0, 4300.0], "log10_chance_per_collision_if_the_way_in_is_free": {"rev-vdW-DF2": [0.0, 0.0, 0.0], "r²SCAN+rVV10": [0.0, 0.0, 0.0], "optB88-vdW": [0.0, 0.0, 0.0], "RPBE": [-18.0, -16.1, -14.6], "range": [18.0, 16.1, 14.6], "range_without_RPBE": [0.0, 0.0, 0.0]}}}, "in_rev-vdW-DF2": {"apart": {"Ru(C2H5)Cp(CO)2*": "Ru to 3 Ru; C to 3 Ru; O to 1 Ru; C to 1 Ru", "H*": "H to 3 Ru"}, "along_the_path": {"before": {"eV_against_the_top_on_the_structures_mesh": -0.56, "parting_C5–H6_Å": 1.13, "bonded": "Ru to 2 Ru; C to 3 Ru; O to 1 Ru (×2); C to 2 Ru"}, "top": {"eV_against_the_top_on_the_structures_mesh": 0.0, "parting_C5–H6_Å": 1.57, "bonded": "Ru to 2 Ru; C to 1 Ru; H to 1 Ru; C to 3 Ru; O to 1 Ru (×2); C to 2 Ru"}, "after": {"eV_against_the_top_on_the_structures_mesh": -0.49, "parting_C5–H6_Å": 2.64, "bonded": "Ru to 3 Ru; C to 1 Ru; H to 3 Ru; C to 3 Ru (×2); O to 1 Ru (×2)"}}, "at_the_top": {"bonds_to_the_slab_Å": {"Ru1–Ru(s)": [2.76, 2.82], "C5–Ru(s)": [2.33], "H6–Ru(s)": [1.72], "C19–Ru(s)": [2.06, 2.13, 2.45], "O20–Ru(s)": [2.18], "C21–Ru(s)": [1.98, 2.51], "O22–Ru(s)": [2.36]}, "own_bonds_Å": {"Ru1–C2": 2.23, "C2–C5": 1.51, "Ru1–C9": 2.35, "Ru1–C11": 2.29, "C9–C11": 1.43, "Ru1–C13": 2.22, "C11–C13": 1.42, "Ru1–C15": 2.22, "C13–C15": 1.44, "Ru1–C17": 2.31, "C9–C17": 1.42, "C15–C17": 1.43, "Ru1–C19": 2.08, "C19–O20": 1.27, "Ru1–C21": 2.0, "C21–O22": 1.23}, "bader_charge_e": -0.86, "bader_charges_e": {"Ru1": 0.68, "C2": -0.11, "C5": -0.15, "C9": -0.09, "C11": -0.08, "C13": -0.09, "C15": -0.1, "C17": -0.08, "C19": 0.34, "O20": -1.05, "C21": 0.55, "O22": -1.11}, "work_function_eV": {"the_layer_alone": 5.28, "with_it": 4.39}, "wavenumbers_cm-1": "961i 54 59 63 98 124 133 142 161 183 222 247 285 292 298 310 322 330 345 365 397 427 433 465 501 565 577 596 716 771 798 814 815 830 839 903 909 962 989 1001 1003 1033 1045 1046 1109 1122 1201 1243 1294 1339 1346 1382 1404 1408 1413 1524 1625 2924 2937 2975 2996 3127 3140 3145 3151 3160", "to_the_nearest_spectators_Å": ["H10–H(l) 2.26", "H7–H(l) 2.56", "O20–H(l) 2.61"], "structure_Å": "Ru1 0.00 0.00 2.43; C2 -1.19 -1.76 3.09; H3 -0.47 -2.58 3.22; H4 -1.54 -1.45 4.09; C5 -2.41 -2.23 2.32; H6 -1.60 -3.05 1.24; H7 -3.21 -1.48 2.31; H8 -2.82 -3.15 2.76; C9 1.42 1.70 3.22; H10 2.01 2.37 2.60; C11 1.84 0.43 3.71; H12 2.79 -0.06 3.49; C13 0.79 -0.12 4.50; H14 0.81 -1.07 5.02; C15 -0.31 0.82 4.47; H16 -1.26 0.70 4.97; C17 0.09 1.94 3.68; H18 -0.52 2.80 3.45; C19 1.06 -1.53 1.49; O20 2.01 -2.17 2.02; C21 -1.74 0.71 1.74; O22 -2.64 1.40 2.19; Ru(s) 1.40 -0.06 -0.02; Ru(s) -1.29 -0.10 -0.01; Ru(s) -2.64 -2.44 0.01; Ru(s) 2.76 -2.46 0.00; Ru(s) 0.04 -2.45 -0.04; Ru(s) -2.70 2.22 -0.02; H(l) 2.75 3.81 1.02; H(l) -5.34 -0.90 1.02; H(l) 4.16 -3.26 1.01"}}, "run_times": ["a search for a fragment's layers with the learned potential PET-MAD (138 atoms): 2,236 s on 16 vCPUs (AMD EPYC).", "anneals by molecular dynamics, and relaxations with a learned potential, and not DFT (116 atoms): 110 s on one shared H100.", "relaxations with a learned potential, and not DFT (116 atoms): 1 s on one shared H100.", "rev-vdW-DF2 relaxation of a slab in our DFT code, 5 runs (116 atoms): 65 to 98 s each on 16 vCPUs (AMD EPYC).", "rev-vdW-DF2 single point on a slab in our DFT code, with a search for lower electronic states, 4 runs (116 to 138 atoms): 39 to 1,461 s each on 16 vCPUs (AMD EPYC).", "a search for a fragment's poses with the learned potential PET-MAD (122 atoms): 853 s on 16 vCPUs (AMD EPYC).", "a search for a step's saddles with the learned potential PET-MAD, 2 runs (122 to 138 atoms): 1,455 to 2,419 s each on 16 vCPUs (AMD EPYC, Intel Xeon).", "a search for a fragment's poses among spectators with the learned potential PET-MAD (138 atoms): 1,581 s on 16 vCPUs (AMD EPYC).", "rev-vdW-DF2 search for a saddle and its ends in our DFT code, with the learned potential PET-MAD choosing the steps (138 atoms): 9,680 s on 16 vCPUs (Intel Xeon).", "r²SCAN+rVV10 single point on a slab in our DFT code, with a search for lower electronic states, 2 runs (116 to 138 atoms): 365 to 540 s each on 16 vCPUs (AMD EPYC, Intel Xeon).", "optB88-vdW single point on a slab in our DFT code, with a search for lower electronic states, 2 runs (116 to 138 atoms): 90 to 129 s each on 16 vCPUs (AMD EPYC).", "RPBE single point on a slab in our DFT code, with a search for lower electronic states, 2 runs (116 to 138 atoms): 61 to 90 s each on 16 vCPUs (AMD EPYC).", "rev-vdW-DF2 force constants of an adsorbate by finite differences in our DFT code, 4 runs (138 atoms): 1,543 to 4,960 s each on 16 vCPUs (Intel Xeon)."]}